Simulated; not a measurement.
{"series": "The residual resistivity of WSi2 (C11b) with C between the sites", "what_changes": "their number", "about": "These values are gathered from the members' own records, and the series may have further members that aren't given here. A pair of members is compared in the methods that have both. The methods disagree on it if two put it in opposite orders, each by more than any stated margin, and it's otherwise too close to tell if one is within that margin. Signs are counted likewise. A percentage is null where the mean size is within the margin. Agreement between methods doesn't show that they're right.", "quantities": [{"quantity": "the residual resistivity, in µΩ·cm", "methods_and_checks": ["The Kubo–Greenwood formula on plane-wave DFT in VASP, with our own extrapolation from an added scattering rate η to none, in three random supercells of about 200 sites, with their atoms at rest after relaxations by a learned potential and then PBEsol. That potential alone chose the place between the sites. The cells' scatter leaves a value unsure by several per cent or more, in all the methods alike, so close members' order is unsure. We didn't calculate whether a crystal would hold so much disorder. We compared about 680 of our results with about 3 defects for each 100 sites, in PBEsol, with the dilute limit by another method and program, which they needn't match exactly. In hosts with ample carriers, about 530 defects with no spin gave a median of 0.99 times that limit, with four fifths between 0.78 and 1.22 times, and all between 0.3 and 2.5. Another 70 weak scatterers, whose limit is under 5 µΩ·cm, gave 0.8 to 2.3 times, and 34 that were run with spin 0.2 to 1.9. In semimetals and other hosts with few carriers, 46 gave 0.1 to 3.3 times. That leaves out the cases that we call unresolved and ten whose guests lay in another place, and no larger amount was compared. The functionals share these errors, so their spread is no bound on them. This method narrowly passed its lab check on crystals. r²SCAN (or PBEsol, for three with moments) was off by a factor of 1.32 on average, where our limit for passing is 1.35, against the measured residual resistivities of 21 crystals with 2 to 26% of vacancies or solutes. It gave 0.6 to 1.3 times the measured value, but 3.5 times for one nitride whose perfect crystal is unstable. It put in the right order all ten pairs that differ only in amount, and whose measured values differ by over 20%. None had interstitials or exchanged atoms, and none was of NiAl, TiN, Ru, Mo, Rh or Ir."], "members": [{"member": "3.2 for each 100 of all its sites", "note": "In r²SCAN, PBEsol and LDA a higher range of η moves the value by over 20%. In r²SCAN, PBEsol and LDA the cells have so few levels near the Fermi level that the extrapolation is doubtful. The perfect crystal has few or slow carriers, which so few k-points sample poorly, so with few or weak defects the value may be off severalfold. ", "r²SCAN": 124.0, "PBEsol": 108.0, "LDA": 108.0}, {"member": "5.8 for each 100 of all its sites", "note": "In r²SCAN the cells have so few levels near the Fermi level that the extrapolation is doubtful. Above about 300 µΩ·cm, localisation and the functionals' too small gaps matter, so the true value may be far higher. The perfect crystal has few or slow carriers, which so few k-points sample poorly, so with few or weak defects the value may be off severalfold. ", "r²SCAN": 323.0, "PBEsol": 265.0, "LDA": 263.0}, {"member": "12.2 for each 100 of all its sites", "note": "Above about 300 µΩ·cm, localisation and the functionals' too small gaps matter, so the true value may be far higher. The perfect crystal has few or slow carriers, which so few k-points sample poorly, so with few or weak defects the value may be off severalfold. A cell changed its shape by 4%, which a film's surroundings might not allow.", "r²SCAN": 448.0, "PBEsol": 398.0, "LDA": 393.0}], "agreement": {"margin": 2.0, "all methods": {"on_each_member's_sign": {"agree": 3, "disagree": 0}, "on_each_pair's_order": {"agree": 3, "disagree": 0}}, "PBEsol against r²SCAN": {"on_each_member's_sign": {"agree": 3, "disagree": 0}, "on_each_pair's_order": {"agree": 3, "disagree": 0}, "mean_difference": -41.3, "mean_absolute_difference_as_percent_of_the_mean_size": 13.9, "mean_absolute_difference_in_changes_between_members_as_percent_of_their_mean_size": 13.0}, "LDA against r²SCAN": {"on_each_member's_sign": {"agree": 3, "disagree": 0}, "on_each_pair's_order": {"agree": 3, "disagree": 0}, "mean_difference": -43.7, "mean_absolute_difference_as_percent_of_the_mean_size": 14.6, "mean_absolute_difference_in_changes_between_members_as_percent_of_their_mean_size": 13.6}}}]}